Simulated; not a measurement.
{"formula": "CdCr2S4", "space_group": "Fd-3m", "property": "the electronic and static permittivities, Born charges and optical vibrations at Γ", "method": {"name": "the dielectric response, starting from the crystal as relaxed in RPBE", "program": "our DFT code", "run_in": "RPBE", "as_run": ["Our DFT code calculated the response to a field and the vibrations at Γ by perturbation theory in RPBE, for the relaxed crystal, in its magnetic order."], "by_quantity": ["birefringence: RPBE, of the electrons alone, at long wavelengths; in size", "refractive index: RPBE, of the electrons alone, at long wavelengths"], "in_general": "Perturbation theory gives the electronic permittivity and, except in most magnets, the Born charges. Where it can't take the ground state's functional, another stands in. Harmonic vibrations give the ions' part. Against measurements, r²SCAN's electronic permittivity was typically 5% off (HSE06's 2%), at worst 31% high or 66% low, and the top frequency 3%. Across 120 crystals, r²SCAN's static permittivity was typically 4% off below 20, and 21% above. Our DFT code gives the electrons' response and force constants. A repeat uses VASP. Our own scripts take slopes where runs give only forces or Berry phases, impose symmetry and sum rules, find the modes, and apply Gonze and Lee's formulas.", "caveats": ["In our tests r²SCAN's ε∞ was 7% above measurement in GaAs, but 29% in Cu₂O, whose band edge has d states."]}, "notes": ["Our DFT code calculated the response to a field and the vibrations at Γ by perturbation theory in RPBE, for the relaxed crystal, in its magnetic order."], "caution": "Some of these results are doubtful; see the notes after them.", "values": {"electronic_permittivity": 9.76, "static_permittivity": 13.2, "refractive_index": 3.123, "birefringence": 0, "lowest_optical_vibration_at_Γ_in_cm⁻¹": 89, "highest_vibration_at_Γ_without_the_longitudinal_shift_in_cm⁻¹": 354, "highest_vibration_at_Γ_with_the_longitudinal_shift_in_cm⁻¹": 354}, "structure": {"origin_choice": 2, "cell": {"a": 10.43}, "sites": [["Cd", "8a", 0.125, 0.125, 0.125], ["Cr", "16d", 0.5, 0.5, 0.5], ["S", "32e", 0.2662, 0.2662, 0.2662]], "relaxed_in": "RPBE", "starting_structure": "a measured one from the Crystallography Open Database"}, "notes_on_the_results": {"notes": ["Electronic permittivity ε∞, with the ions held: 9.76. Well below the gap and above the vibrations, the mean gives a refractive index of 3.123. In RPBE, whose gaps are usually too narrow, the least direct gap is only 1.06 eV, so the index and the figures that follow from it may be too large. In our tests r²SCAN's ε∞ was 7% above measurement in GaAs, but 29% in Cu₂O, whose band edge has d states.", "Born charges in e, as means over directions: Cd +2.40, Cr +2.23 (principal values +1.39, +1.39 and +3.90), S −1.71.", "Static permittivity, with the ions free and the cell held: 13.2. Of the 3.47 that the ions add to the mean, 1.96 comes from the vibration at 287 cm⁻¹ (kinetic energy 50% S and 50% Cr), 0.80 from that at 96 cm⁻¹ (55% Cd, 23% Cr and 22% S) and 0.41 from that at 333 cm⁻¹ (64% S and 35% Cr). The polar vibrations' mean frequency, weighted by what each adds and taken over inverse squares, is 170 cm⁻¹.", "Optical vibrations at Γ, without the longitudinal shift, in cm⁻¹: 89 (×3), 96* (×3), 126 (×3), 196 (×2), 213 (×3), 227* (×3), 232 (×2), 252 (×3), 268 (×3), 268 (×2), 286, 287* (×3), 310 (×3), 333* (×3), 341, 354. Those marked * are infrared-active. The lowest one's kinetic energy is 93% Cd, and the highest one's 100% S. With the field that a long polar wave brings, the polar vibrations reach 346 cm⁻¹ at most, so the highest frequency is still the 354 of one that isn't polar."], "on_the_method": {"caveats": ["In RPBE, whose gaps are usually too narrow, the least direct gap is only 1.06 eV, so the index and the figures that follow from it may be too large."]}}, "run_times": {"this_calculation": ["Our DFT code, RPBE DFPT Γ-point phonons, permittivity and Born charges with their ground state (14 atoms, 5×5×5 k-mesh, 8×8×8 k-mesh for the field's response in a reduced basis, spin-polarised): 6.2 min on 16 vCPUs (AMD EPYC)."]}}